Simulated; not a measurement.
{"formula": "CsNaPtF6", "space_group": "P312", "property": "refractive index and optical absorption", "method": {"name": "r²SCAN by independent particles, moved to HSE06's gap, without excitons, local fields, phonons or spin–orbit coupling", "program": "dft", "known_error": "In our tests on 54 crystals with direct gaps over 1.2 eV, it missed the refractive index measured below the gap by 3% on average, while Abbe numbers were about a quarter too high, and absorption near the edge was often only half the measured."}, "notes": ["If p, d or f levels of Pt form a band edge, spin–orbit coupling mixes them, which can brighten a weak or forbidden transition, though not one that parity forbids.", "If this gap lies between the filled and the empty d levels of Pt, excitations within that shell can absorb light far below it.", "The onsets share the error of HSE06's gap. We have no test on such crystals, and in our tests on nine compounds of Pd, Pt or Ir without moments, none an oxide, fluoride or chloride, HSE06 missed the measured gap by 0.3 eV on average, either way.", "Coordinates of k are in the reciprocal axes of the conventional cell.", "The remaining notes are on the crystal's structure and ground state.", "In our tests on compounds of Rh, Ir, Pd, Pt or Au with oxygen or a halogen, the gap in r²SCAN was typically 30 to 50% narrower than HSE06's, which may itself be too wide.", "With spin–orbit coupling a gap in r²SCAN is usually too narrow, so it needn't be nearer the real one than the gap without."], "caution": "Some of these results are doubtful; see the notes after them.", "structure": {"cell": {"a": 5.713, "c": 6.388}, "sites": [["Cs", "1a", 0, 0, 0], ["Na", "1d", "1/3", "2/3", 0.5], ["Pt", "1f", "2/3", "1/3", 0.5], ["F", "6l", 0.3915, 0.0474, 0.673]], "relaxed_in": "r²SCAN", "starting_structure": "a calculated one from the Alexandria database"}, "values": {"refractive_index_at_long_wavelengths": 1.48, "electronic_permittivity": 2.19, "refractive_index_at_589_nm": 1.49, "birefringence_at_long_wavelengths": 0.004, "birefringence_at_589_nm": 0.004, "abbe_number": 53, "onset_of_direct_absorption_at_1_per_μm_eV": 5.13, "onset_above_band_gap_eV": 0.05, "onset_of_direct_absorption_at_10_per_μm_eV": 7.63, "direct_absorption_at_589_nm_per_μm": 0, "efficiency_of_an_ideal_solar_cell_0.5_μm_thick_by_direct_absorption_percent": 0.0}, "ground_state": {"method": "r²SCAN", "program": "dft", "energy_above_hull_meV_per_atom": 28, "magnetic_order": "none"}, "notes_on_the_results": {"notes": ["Every transition is moved up by 1.69 eV, which makes the least direct gap 5.11 eV, as in HSE06. The band gap in HSE06 is 5.08 eV, and without phonons nothing is absorbed between the two.", "The transition across r²SCAN's least direct gap, at a point near k = (0.54, −0.25, 0.14), is forbidden or nearly so: its Kane energy 2|p|²/m is under 0.01 eV. No transition at that point up to 3.0 eV higher has a mean Kane energy of 1 eV.", "The polarisations' onsets lie close together: their spread, from where one reaches 1 per μm to where all do, is 0.03 eV.", "Up to 12 eV, the mean ε₂, smoothed by 0.1 eV, has peaks of 4.0 at 7.9 eV and 11 at 8.9 eV.", "Spin–orbit coupling, which is left out, narrows the least direct gap by 0.31 eV, and may move the onsets by as much."]}, "run_times": {"this_property": ["HSE06 single point with band energies (9 atoms, 48 k-points, bands at 8 k-points): 41 s on 16 vCPUs (Intel Xeon).", "r²SCAN single point with independent-particle optics (9 atoms, 5×5×5 k-mesh, 80 bands, k·p interpolation between the k-points): 37 s on 4 vCPUs (Intel Xeon).", "r²SCAN single point with independent-particle optics (9 atoms, 5×5×5 k-mesh, 1 k-point for the optics, 22 empty bands): 16 s on 4 vCPUs (Intel Xeon).", "Together these used 14 vCPU-minutes."]}}